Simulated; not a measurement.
{"formula": "Pd3Au", "space_group": "Pmmn", "property": "Bader charges", "method": {"name": "r²SCAN, with Bader's analysis of the density", "program": "our DFT code", "known_error": "In our tests on over 100 crystals, our DFT code's and VASP's mean charges of an element differed by 0.01 e in the median, and by about 0.3 e at most, in perchlorates, where our DFT code's match a calculation with all the electrons."}, "notes": ["A Bader charge is not an oxidation state: in a salt it's usually smaller, and in an alloy it also counts how the atoms share the space.", "Our own script averages the atoms' charges, and gives any maximum of the density on a bond between two like atoms of a non-metal or metalloid to those atoms.", "Electrons between the atoms, as in an electride, count as an atom's unless the density has a maximum there.", "The values leave out spin–orbit coupling."], "caution": "The crystal's structure or ground state is in some doubt; see the notes after the results.", "values": {"mean_charges_e": {"Pd": 0.06, "Au": -0.17}, "mean_basin_volumes_Å3": {"Pd": 15.1, "Au": 17.3}}, "structure": {"origin_choice": 2, "cell": {"a": 4.664, "b": 5.57, "c": 4.818}, "sites": [["Pd", "2a", 0.25, 0.25, 0.1702], ["Pd", "4e", 0.25, 0.0008, 0.6664], ["Au", "2b", 0.25, 0.75, 0.1669]], "relaxed_in": "r²SCAN", "starting_structure": "a calculated one from the Open Quantum Materials Database"}, "ground_state": {"method": "r²SCAN", "program": "our DFT code", "energy_above_hull_meV_per_atom": 27, "magnetic_order": "ferromagnetic"}, "notes_on_the_results": {"notes": ["The remaining notes are on the crystal's structure and ground state.", "The crystal lies 27 meV per atom above another structure of this formula, one built by analogy with a form of Pd₃Cu, in space group I4/mmm.", "DFT often gives a metal weak moments that the real one lacks, so this one's may not be real."]}, "run_times": {"this_property": ["Our DFT code, r²SCAN single point with Bader charges (8 atoms, 720 k-points, spin-polarised): 32 s on 16 vCPUs (Intel Xeon)."]}}